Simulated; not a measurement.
{"material": "amorphous As₂₉Te₇₁", "nominal_atomic_percent": {"As": 29.0, "Te": 71.0}, "how_its_cells_were_made": "A learned potential (a NEP) cooled 6 melts of about 100 atoms (starting temperature 1200 K) at 0.7 K/ps, under 0.3 GPa, and another, PET-MAD, annealed them. VASP, in r²SCAN+rVV10 without spin, then relaxed each glass's atoms and volume at 0 K. The melts were cooled under a load, which was chosen to bring six trial glasses near their measured densities. So fast a quench leaves more disorder than a real glass has, and the composition may really crystallise or unmix.", "cell": "Number 1 of 6. One cell's values scatter about the glass's.", "atoms_in_the_cell": {"As": 28, "Te": 69}, "structure": {"method": "A learned potential's quench, last relaxed in r²SCAN+rVV10 by our DFT code.", "cubic_cell_side_angstrom": 14.849, "positions_angstrom": {"As": [[11.86, 10.18, 8.79], [14.14, 1.06, 10.78], [2.68, 10.37, 3.92], [14.84, 5.42, 10.85], [12.38, 2.42, 9.61], [8.17, 7.01, 7.84], [12.05, 6.13, 8.74], [11.07, 12.49, 0.66], [7.82, 10.56, 7.42], [13.17, 13.83, 9.77], [6.6, 6.57, 1.8], [3.09, 13.12, 0.92], [6.83, 8.64, 10.81], [14.28, 7.19, 9.19], [12.5, 4.2, 2.54], [8.72, 9.04, 9.19], [9.3, 1.19, 2.16], [9.8, 0.09, 11.14], [9.79, 12.18, 2.77], [8.57, 5.13, 2.17], [4.35, 14.74, 5.65], [11.14, 0.35, 9.05], [5.16, 4.58, 2.47], [7.69, 14.55, 3.46], [7.27, 2.04, 6.5], [0.98, 9.69, 6.12], [2.81, 10.51, 13.8], [2.89, 9.14, 11.76]], "Te": [[1.0, 10.28, 10.25], [13.21, 13.86, 1.38], [13.76, 2.98, 14.35], [7.12, 7.18, 14.13], [5.65, 1.35, 3.79], [13.26, 8.92, 11.01], [3.88, 1.3, 9.62], [12.08, 5.66, 4.68], [1.64, 8.4, 2.52], [4.6, 10.96, 6.87], [7.94, 4.89, 4.7], [2.91, 4.31, 1.12], [10.33, 3.59, 5.29], [4.63, 13.96, 11.24], [11.31, 10.44, 4.06], [12.25, 4.74, 12.6], [2.3, 14.3, 3.16], [2.75, 12.77, 7.68], [4.45, 3.67, 12.92], [4.36, 6.08, 4.51], [1.38, 13.05, 12.18], [14.39, 2.55, 3.42], [1.86, 0.03, 14.28], [1.78, 4.24, 9.39], [4.98, 10.47, 2.53], [14.04, 11.86, 13.48], [3.86, 8.59, 0.48], [2.42, 7.77, 7.24], [10.21, 11.61, 6.67], [11.97, 0.13, 3.64], [12.64, 0.91, 12.91], [8.39, 11.25, 12.22], [8.94, 3.08, 8.37], [1.28, 6.64, 12.88], [5.77, 13.61, 0.46], [4.6, 4.23, 6.59], [4.96, 10.48, 10.36], [8.78, 12.76, 10.0], [7.38, 8.56, 5.82], [5.96, 0.15, 7.86], [0.03, 0.32, 6.92], [9.94, 3.8, 14.07], [10.0, 8.52, 0.51], [2.15, 2.53, 11.82], [8.24, 10.64, 1.31], [0.81, 11.99, 2.85], [5.94, 0.63, 13.28], [10.79, 6.97, 10.88], [1.48, 4.57, 3.55], [11.93, 12.43, 11.67], [13.34, 2.62, 7.14], [14.31, 5.77, 1.43], [14.28, 8.37, 4.56], [8.95, 0.14, 5.75], [13.08, 13.34, 5.67], [12.38, 9.72, 1.38], [7.97, 2.0, 10.72], [9.49, 14.61, 14.83], [3.87, 6.31, 12.04], [5.96, 6.6, 9.29], [7.93, 4.94, 12.6], [7.55, 2.85, 1.09], [2.77, 2.16, 6.1], [12.67, 7.0, 14.32], [14.09, 11.13, 7.75], [11.38, 8.12, 7.17], [6.01, 12.21, 4.8], [5.4, 11.44, 13.11], [0.68, 5.64, 6.93]]}}, "density": {"method": "The volume that VASP's r²SCAN+rVV10 gave after the learned potential's quench.", "known_error": "It was about 4% under the measured density in 32 chalcogenide glasses and films.", "g_per_cm3": 5.53}, "thermal_conductivity": {"method": "Calculated by the harmonic theory of Allen and Feldman, in r²SCAN+rVV10 without spin, by our plane-wave PAW DFT code. That relaxed the cell's atoms again at its volume, to 0.003 eV/Å, and found its force constants by perturbation theory, at 300 eV and Γ. They were interpolated to 4×4×4 wavevectors. The long-ranged forces of the Born charges are left out in this cell, where the filled and empty levels at that k-point, which may be a defect's, lie within 0.5 eV, and the levels there are smeared by 0.05 eV. A mode's diffusivity sums its couplings to the others by the heat flux, and we gave that sum's delta function a Gaussian's standard deviation of 0.28 meV, which is four spacings of the lower half of the modes. The modes have Bose–Einstein statistics, and the structure is frozen at every temperature. Anharmonicity, the long free paths of sound waves, any electrons' heat and a film's interfaces are left out.", "known_error": "It usually reads low, and it failed its check on changes. For about 35 chalcogenide glasses and films at room temperature, it gave a median of about 0.75 of the measured value, and 0.6 to 1.15 for eight in ten. Most bulk selenides read about 0.7, as did Ge₂Sb₂Te₅, the best-measured film, while one laboratory's films and two Te-rich glasses mostly read high. It followed the changes among bulk Ge–Ga–Se glasses, but among like tellurides it did worse than assuming none. Other temperatures are unchecked, and many such glasses soften or crystallise below 600 K.", "cautions": ["Some of these results are doubtful; see the notes after them."], "at_300_k_w_per_m_k": 0.136, "along_x_y_and_z_at_300_k_w_per_m_k": [0.146, 0.123, 0.14], "by_temperature_w_per_m_k": {"100 K": 0.129, "150 K": 0.133, "200 K": 0.135, "250 K": 0.136, "300 K": 0.136, "400 K": 0.137, "500 K": 0.137, "600 K": 0.137}, "notes_on_the_results": {"cautions": ["In this cell, some interpolated modes away from Γ are imaginary, and are left out."]}}, "run_times": ["r²SCAN+rVV10 relaxation, perturbation theory and Allen–Feldman sums in our DFT code (97 atoms): 1,212 s on 16 vCPUs (AMD EPYC)."]}